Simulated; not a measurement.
{"formula": "Na2UTe2O10", "space_group": "C2/m", "property": "dielectric response", "method": {"name": "r²SCAN perturbation theory, at 0 K", "program": "dft", "known_error": "In our tests against measurements, in r²SCAN, electronic permittivities under 5, in transition metals' compounds, were typically 10% off (4 crystals), and static ones under 20 were 4% off (85, mostly measured at room temperature), but no tested crystal had Pa or a heavier actinide."}, "notes": ["The indices and the reflectance, at normal incidence, hold well below the gap and above the vibrations, and the polarisability is by Clausius and Mossotti's relation. A single permittivity is a mean over directions, and the single index and the reflectance follow from the mean electronic permittivity. The principal indices are listed lowest first, and the birefringence is their spread.", "Tensors have x along a and y in the plane of a and b, and a Born tensor is that of the atom at its site's listed position, with a row for each direction of the field. An element's sites are numbered in the structure's order.", "The listed frequencies are harmonic, at Γ and transverse, with each degenerate set given once. Stability away from Γ wasn't calculated.", "The values leave out spin–orbit coupling.", "The remaining notes are on the crystal's structure and ground state.", "Where empty 5f levels set the gap, that in r²SCAN can be far narrower than a hybrid functional's, and we haven't tested it against measurement.", "With spin–orbit coupling a gap in r²SCAN is usually too narrow, so it needn't be nearer the real one than the gap without."], "caution": "Some of these results are doubtful; see the notes after them.", "values": {"static_permittivity": 10.2, "electronic_permittivity": 3.55, "ionic_permittivity": 6.66, "refractive_index": 1.88, "principal_refractive_indices": [1.722, 1.931, 1.986], "birefringence": 0.264, "reflectance_below_the_gap": 0.094, "electronic_polarisability_Å3_per_formula_unit": 22.9, "static_permittivity_tensor": [[6.62, 0, -0.63], [0, 13.0, 0], [-0.63, 0, 11.0]], "electronic_permittivity_tensor": [[2.98, 0, -0.09], [0, 3.94, 0], [-0.09, 0, 3.72]], "born_charges_e": [{"site": "Na", "mean": 1.2, "tensor": [[1.51, 0, -0.1], [0, 1.04, 0], [0, 0, 1.07]]}, {"site": "U", "mean": 5.31, "tensor": [[4.56, 0, 0.05], [0, 6.41, 0], [-0.03, 0, 4.97]]}, {"site": "Te", "mean": 5.1, "tensor": [[3.32, 0, -0.3], [0, 6.3, 0], [-0.36, 0, 5.69]]}, {"site": "O1", "mean": -2.16, "tensor": [[-0.81, 0, -0.05], [0, -3.88, 0], [-0.05, 0, -1.78]]}, {"site": "O2", "mean": -1.37, "tensor": [[-2.5, 0, 0.24], [0, -0.81, 0], [0.15, 0, -0.81]]}, {"site": "O3", "mean": -1.42, "tensor": [[-1.64, 0, 0.18], [0, -1.42, 0], [-0.07, 0, -1.21]]}, {"site": "O4", "mean": -1.7, "tensor": [[-1.43, 0, 0.28], [0, -1.2, 0], [0.73, 0, -2.46]]}, {"site": "O5", "mean": -2.32, "tensor": [[-0.73, 0, -0.27], [0, -3.24, 0], [-0.38, 0, -2.99]]}], "infrared_active_frequencies_cm-1": [94, 113, 124, 146, 158, 164, 206, 252, 257, 285, 286, 325, 326, 349, 434, 556, 595, 691, 699, 817, 838], "permittivity_that_each_adds": [0.11, 0.05, 0.11, 0.03, 0.79, 0.72, 0.18, 0.27, 0.47, 0.47, 1.22, 0.39, 0.32, 0.02, 0.78, 0.14, 0.35, 0.09, 0.01, 0.08, 0.07], "other_optical_frequencies_cm-1": [69, 94, 132, 147, 152, 177, 218, 223, 225, 237, 289, 323, 336, 411, 425, 558, 688, 691, 724, 810, 838], "highest_polar_longitudinal_frequency_cm-1": 896}, "structure": {"cell": {"a": 12.559, "b": 3.894, "c": 8.565, "beta": 91.88}, "sites": [["Na", "4i", 0.282, 0, 0.2128], ["U", "2a", 0, 0, 0], ["Te", "4i", 0.4337, 0, 0.6477], ["O", "4i", 0.0486, 0, 0.3109], ["O", "4i", 0.1435, 0, 0.9816], ["O", "4i", 0.2943, 0, 0.693], ["O", "4i", 0.416, 0, 0.422], ["O", "4i", 0.4997, 0, 0.8544]], "relaxed_in": "r²SCAN", "starting_structure": "a calculated one from the Open Quantum Materials Database"}, "ground_state": {"method": "r²SCAN", "program": "dft", "energy_above_hull_meV_per_atom": 28, "magnetic_order": "none"}, "notes_on_the_results": {"notes": ["The k-mesh may be coarse for the vibrations. It wasn't refined further, since a small error in their forces would change the static permittivity by under 4%.", "Of the 6.66 that the ions add to the mean permittivity, 1.22 comes from the vibration at 286 cm⁻¹ (kinetic energy 86% O and 12% Te), 0.79 from that at 158 cm⁻¹ (47% Na, 25% O, 15% U and 13% Te) and 0.78 from that at 434 cm⁻¹ (96% O). The lowest vibration that adds 0.1 or more is at 94 cm⁻¹ (49% U, 29% Te and 19% O), and adds 0.11. The polar vibrations' mean frequency, weighted by what each adds and taken over inverse squares, is 225 cm⁻¹.", "The lowest optical vibration's kinetic energy is 56% O and 43% Te, and the highest one's 87% O and 13% U.", "The structure's symmetry forbids piezoelectricity."]}, "run_times": {"this_property": ["r²SCAN DFPT Γ-point phonons, permittivity and Born charges with their ground state (15 atoms, 96 k-points, 256-point k-mesh for the field's response in a reduced basis): 11 min on 16 vCPUs (AMD EPYC)."]}}